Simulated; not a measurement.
{"formula": "Tl2IrBr2Cl4", "space_group": "C2/m", "property": "magnetic ordering temperature, exchange couplings and magnons", "method": {"name": "r²SCAN linear response, with a classical Monte Carlo", "program": "The DFT code and UppASD 6.0.2"}, "notes": ["These values belong to the calculated collinear order, which may well not be the real one, and another order would have others.", "The spins are turned slightly, with all the electrons free to relax, and the energy is mapped on E = −Σ J e·e over pairs of unit vectors, so a positive J favours parallel spins.", "The Curie–Weiss temperature is much rougher than an ordering temperature, and can have the wrong sign where couplings compete.", "A coupling's neighbours are the number of such pairs that an atom of its first site has, on average.", "The values leave out spin–orbit coupling.", "The remaining notes are on the crystal's structure and ground state.", "Without a U, r²SCAN+rVV10 can turn an insulating oxide or halide with moments into a metal.", "r²SCAN+rVV10 can give a metal moments that are too large, or that the real one lacks, and can choose the wrong order."], "caution": "Some of these results are doubtful; see the notes after them.", "values": {"curie_temperature_K": 142, "mean_field_temperature_K": 183, "curie_weiss_temperature_K": 183, "model_keeps_the_order": true, "magnon_bandwidth_meV": 136, "mean_spins_with_what_they_induce_μB": {"Ir": 1.0}, "chief_couplings": [{"pair": "Ir–Ir", "distance_Å": 6.88, "neighbours": 2, "J_meV": 5.1}, {"pair": "Ir–Ir", "distance_Å": 6.9, "neighbours": 2, "J_meV": 4.86}, {"pair": "Ir–Ir", "distance_Å": 6.94, "neighbours": 4, "J_meV": 3.65}, {"pair": "Ir–Ir", "distance_Å": 6.95, "neighbours": 4, "J_meV": 3.71}, {"pair": "Ir–Ir", "distance_Å": 9.9, "neighbours": 2, "J_meV": 0.23}, {"pair": "Ir–Ir", "distance_Å": 11.96, "neighbours": 12, "J_meV": -0.07}]}, "structure": {"cell": {"a": 12.088, "b": 6.88, "c": 6.902, "beta": 125.02}, "sites": [["Tl", "4i", 0.2486, 0, 0.7612], ["Ir", "2a", 0, 0, 0], ["Br", "4i", 0.2481, 0, 0.2712], ["Cl", "8j", 0.0105, 0.2384, 0.7728]], "relaxed_in": "r²SCAN+rVV10", "starting_structure": "a calculated one from the Alexandria database"}, "ground_state": {"method": "r²SCAN+rVV10", "program": "dft", "energy_above_hull_meV_per_atom": 4, "magnetic_order": "ferromagnetic"}, "notes_on_the_results": {"notes": ["An oxide or a halide without a gap is often a false metal, whose couplings can be far from the real crystal's.", "In this calculation it is a metal.", "All of one atom's couplings add up to: Ir +47.3 meV. The model fades them out between 12 and 24 Å, and each sum is of the faded ones, though the chief couplings are given whole.", "In the model this order is stable against every small turn, so no spiral, canting or other order lies lower.", "Moments this small change their size as they turn, which the model leaves out, so the temperatures may be wrong by a factor of two or more.", "The magnons are from linear spin-wave theory without anisotropy, and the stiffness D of ħω = Dq² is 640 meV Å². That is an exchange stiffness A of 1.1 pJ/m. But the long waves depend too much on distant couplings for that to be given as a value. The higher magnons would be broadened by the electrons' spin flips. The model holds these small moments at a fixed size, so its magnons may be far off.", "The response is on a k-mesh of 343 points, with a smearing of 0.1 eV.", "A metal's distant couplings converge slowly. In our test on 142 metals of up to 16 atoms, by the force theorem, a k-mesh 1.5 times as fine, with the couplings faded out by 36 Å, changed the mean-field temperature by a median 1%. It changed those stiffnesses and magnon speeds that we would give as values by a median 3%, and one in ten by over 14%, and it reversed the order's stability against small turns in 9 of the metals.", "The remaining notes are on the crystal's structure and ground state.", "The gap with spin–orbit coupling isn't given, since it didn't pass our checks."]}, "run_times": {"this_property": ["r²SCAN single point (9 atoms, 4×4×4 k-mesh, spin-polarised, light settings): 16 s on 4 vCPUs (Intel Xeon).", "r²SCAN single point with exchange couplings (9 atoms, 7×7×7 k-mesh, spin-polarised): 24 min on 8 vCPUs (Intel Xeon).", "UppASD, classical Heisenberg Monte Carlo temperature scan with the model's ground state and spin waves (1 spin and 120 couplings per cell, supercells of some thousands of spins): 2.5 min on 2 vCPUs (AMD EPYC).", "Together these used 3.3 vCPU-hours."]}}